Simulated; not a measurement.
{"formula": "Hf2TiSe6", "space_group": "C2/m", "property": "band gap under pressure", "method": {"name": "r²SCAN+rVV10, from cells of slightly less and more volume with the shape and atoms relaxed, at 0 K", "program": "dft", "known_error": "In our tests of r²SCAN on nine mostly stiff crystals without moments, the gap's dE/d ln V was on average 1.0 eV from the measured one and its dE/dP 7 meV per GPa, though a soft crystal's error per GPa can be many times that."}, "notes": ["Its molecules, chains or layers are only weakly bound to one another, so the modulus, and any slope per GPa, is rough.", "The remaining notes are on the crystal's structure and ground state.", "With spin–orbit coupling a gap in r²SCAN+rVV10 is usually too narrow, so it needn't be nearer the real one than the gap without."], "caution": "Some of these results are doubtful; see the notes after them.", "values": {"gap_slope_with_pressure_meV_per_GPa": -83.5, "gap_slope_with_log_volume_eV": 2.32, "least_direct_gap_slope_with_log_volume_eV": 1.79, "hydrostatic_bulk_modulus_GPa": 27.8}, "structure": {"cell": {"a": 16.48, "b": 3.692, "c": 7.654, "beta": 105.94}, "sites": [["Hf", "4i", 0.3354, 0, 0.669], ["Ti", "2a", 0, 0, 0], ["Se", "4i", 0.1621, 0, 0.0808], ["Se", "4i", 0.1664, 0, 0.5824], ["Se", "4i", 0.5021, 0, 0.7652]], "relaxed_in": "r²SCAN+rVV10", "starting_structure": "a calculated one from the Alexandria database"}, "ground_state": {"method": "r²SCAN+rVV10", "program": "dft", "energy_above_hull_meV_per_atom": 21, "band_gap_eV": 0.19, "band_gap_with_spin_orbit_eV": 0.0, "magnetic_order": "none"}, "notes_on_the_results": {"notes": ["With 1% less and more volume (steps of 0.01 in ln V), and the shape and atoms relaxed, the pressure changes by +0.30 and −0.25 GPa, which is a bulk modulus of 27.8 GPa. Each 1% of volume changes a by 0.48%, b by 0.14% and c by 0.53%, and the angles too.", "The r²SCAN+rVV10 gap changes by −23 meV when squeezed and by +23 meV when stretched, so dE/d ln V is 2.32 eV and dE/dP is −83.5 meV per GPa.", "The least direct gap changes by −18 meV when squeezed and by +18 meV when stretched, so its dE/d ln V is 1.79 eV and its dE/dP is −64.6 meV per GPa.", "Spin–orbit coupling closes the gap in r²SCAN+rVV10, so these values, which leave it out, may be far off.", "The remaining notes are on the crystal's structure and ground state.", "In r²SCAN+rVV10, a gap as narrow as this crystal's is often half the real one, or less."]}, "run_times": {"this_property": ["r²SCAN+rVV10 relaxation in a fixed cell, 9 runs (9 atoms, 200 k-points): from 6 s (1 step) to 28 s (5 steps) on 16 vCPUs (AMD EPYC), summing to 2.5 min.", "r²SCAN+rVV10 single point with band energies, 2 runs (9 atoms, 108 k-points, bands at 178 k-points): 7 to 14 s each on 16 vCPUs (AMD EPYC).", "Together these used 46 vCPU-minutes."]}}